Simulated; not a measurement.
{"formula": "Hf2Rh6B", "space_group": "Fm-3m", "property": "orbital make-up of the electronic states", "method": {"name": "r²SCAN, with Löwdin's projections of the states", "program": "our DFT code", "known_error": "In our tests on 61 crystals, our DFT code and VASP agreed within 0.05 eV on a centre and 1 point on a share nine times in ten, but another choice of orbitals often changes a share by 10 to 60% of itself, and typically moves a centre by 0.1 eV, or by 0.3 for an early metal's d and 0.7 for a metal's p."}, "notes": ["Our DFT code projects the states on free atoms' orbitals, made orthogonal by Löwdin's method, and our own script averages over energy, so counts and shares are approximate.", "A shell's centre is the mean energy of the middle 80% of its filled states, over all its element's atoms, and its marks are the means around their 10% and 90% points. Its count includes its share of the bonds, so a formally empty shell has one too.", "Energies are from the Fermi level, and states are counted down to −12 eV, or −17 for Hf 5d and B 2p. A shell may have gaps between its marks, so its centre is a mean and needn't be a level. Weight in a distant band can pull a mark far out, and the centre too.", "Densities of states are of both spins, and are converged to about 5%, except beside narrow peaks and in dips. Those at the Fermi level are averaged over about 0.1 eV, so beside a steep edge they take in its tail.", "The rest of the states lies in shells that aren't named, such as most elements' outer s, or in no orbital, as between the atoms. Most metals' empty p shells aren't projected on, so their neighbours' counts and shares take in part of that weight.", "These states are calculated without spin–orbit coupling, which would split Hf 5d."], "structure": {"cell": {"a": 7.987}, "sites": [["Hf", "8c", 0.25, 0.25, 0.25], ["Rh", "24e", 0.2569, 0, 0], ["B", "4a", 0, 0, 0]], "relaxed_in": "r²SCAN", "starting_structure": "a calculated one, made by putting other elements into a structure from the Materials Project or the Crystallography Open Database and relaxing it with the learned potential PET-OMat"}, "values": {"filled_shells": {"Hf 5d": {"electrons_per_atom": 2.8, "centre_eV": -3.02, "lower_mark_eV": -5.3, "upper_mark_eV": -0.9}, "Rh 4d": {"electrons_per_atom": 8.2, "centre_eV": -2.96, "lower_mark_eV": -5.2, "upper_mark_eV": -1.1}, "B 2p": {"electrons_per_atom": 2.4, "centre_eV": -5.07, "lower_mark_eV": -6.4, "upper_mark_eV": -1.7}}, "states_at_the_fermi_level_per_eV_per_atom": 0.61, "mean_states_per_eV_per_atom_in_ranges_from_the_fermi_level": {"−1.5 to 0 eV": 0.84, "−0.3 to 0 eV": 0.5, "0 to 0.3 eV": 0.7, "0 to 1.5 eV": 0.23}, "shares_at_the_fermi_level_percent": {"Rh 4d": 89, "Hf 5d": 4, "B 2p": 1, "the rest": 6}, "states_at_the_fermi_level_per_eV_per_atom_of_its_element": {"Hf 5d": 0.12, "Rh 4d": 0.81, "B 2p": 0.076}}, "ground_state": {"method": "r²SCAN", "program": "our DFT code", "energy_above_hull_meV_per_atom": 0, "magnetic_order": "none"}, "notes_on_the_results": {"notes": ["Within 1.5 eV of the Fermi level the density of states, per eV and atom and averaged over about 0.1 eV, is highest (1.80) at the lower end of that range. Within 1.5 eV of the Fermi level it is lowest (0.016) at +1.20 eV."]}, "run_times": {"this_property": ["Our DFT code, r²SCAN single point with density of states (9 atoms, 8×8×8 k-mesh, 14×14×14 k-mesh for the density of states): 30 s on 4 vCPUs (AMD EPYC)."]}}